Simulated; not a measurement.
{"formula": "Na2SrCaCl6", "space_group": "R3", "property": "orbital make-up of the electronic states", "method": {"name": "r²SCAN+rVV10, with Löwdin's projections of the states", "program": "our DFT code", "known_error": "In our tests on 61 crystals, our DFT code and VASP agreed within 0.05 eV on a centre and 1 point on a share nine times in ten, but another choice of orbitals often changes a share by 10 to 60% of itself, and typically moves a centre by 0.1 eV, or by 0.3 for an early metal's d and 0.7 for a metal's p."}, "notes": ["Our DFT code projects the states on free atoms' orbitals, made orthogonal by Löwdin's method, and our own script averages over energy, so counts and shares are approximate.", "A shell's centre is the mean energy of the middle 80% of its filled states, over all its element's atoms, and its marks are the means around their 10% and 90% points. Its count includes its share of the bonds, so a formally empty shell has one too.", "Energies are from the valence-band top, and states are counted down to −17 eV. A shell may have gaps between its marks, so its centre is a mean and needn't be a level. Weight in a distant band can pull a mark far out, and the centre too.", "The shares of the highest filled and the lowest empty state are means over any states that are degenerate with them. Those within 0.3 eV can differ, since a flatter band nearby can outweigh that state.", "The empty d shells of Sr and Ca are projected on for the shares, and not for the counts.", "The d shells of Sr and Ca are wide enough to take in part of the neighbours' states, so their weight in the filled states can be too high.", "The remaining notes are on the crystal's structure and ground state.", "The gap of a halide in r²SCAN+rVV10 is typically 25 to 35% too narrow, by our tests."], "caution": "Some of these results are doubtful; see the notes after them.", "values": {"filled_shells": {"Cl 3p": {"electrons_per_atom": 5.8, "centre_eV": -0.84, "lower_mark_eV": -1.7, "upper_mark_eV": -0.2}}, "shares_within_0.3_eV_of_the_valence_band_top_percent": {"Cl 3p": 98, "Sr 4d": 1, "the rest": 1}, "shares_within_0.3_eV_of_the_conduction_band_bottom_percent": {"Cl 3p": 2, "Sr 4d": 2, "Ca 3d": 1, "the rest": 96}, "shares_of_the_highest_filled_state_percent": {"Cl 3p": 99, "the rest": 1}, "shares_of_the_lowest_empty_state_percent": {"Sr 4d": 1, "the rest": 98}}, "structure": {"cell": {"a": 7.025, "c": 18.862}, "sites": [["Na", "3a", 0, 0, 0], ["Na", "3a", 0, 0, 0.4961], ["Sr", "3a", 0, 0, 0.2003], ["Ca", "3a", 0, 0, 0.6959], ["Cl", "9b", 0.0156, 0.7115, 0.5999], ["Cl", "9b", 0.0247, 0.3533, 0.764]], "relaxed_in": "r²SCAN+rVV10", "starting_structure": "a calculated one from the Alexandria database"}, "ground_state": {"method": "r²SCAN+rVV10", "program": "our DFT code", "energy_above_hull_meV_per_atom": 35, "magnetic_order": "none"}, "notes_on_the_results": {"notes": ["The rest of the states lies in shells that aren't named, such as most elements' outer s, or in no orbital, as between the atoms. At the conduction-band bottom it is so large that the named shells are a poor description. Most metals' empty p shells aren't projected on, so their neighbours' counts and shares take in part of that weight."]}, "run_times": {"this_property": ["Our DFT code, r²SCAN+rVV10 single point with density of states, 2 runs (10 atoms, 5×5×5 k-mesh, 10×10×10 k-mesh for the density of states): 32 to 38 s each on 16 vCPUs (Intel Xeon).", "Of these, the runs added for the analysis of the shells (methods run: r²SCAN+rVV10) used 8.5 vCPU-minutes.", "Of these, the runs added for the analysis of the band edges (methods run: r²SCAN+rVV10) used 10 vCPU-minutes.", "A calculation may also rest on runs that weren't added for it."]}}